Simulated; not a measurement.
{"subject": "Diffusion of one W adatom on W(110) with Ir in a quarter of its top layer", "series": ["Adatoms on W(110) with Ir in a quarter of its top layer, in which the adatom changes", "W adatoms on W(110), with a solute in a quarter of its top layer, in which the solute changes"], "substrate": "The cell has Ir₄W₆₀ and one adatom, in 10.95 × 10.95 Å at 109°, and is 22.2 Å high. It was cut from the bcc crystal (a = 3.162 Å in r²SCAN+rVV10), with close-packed rows along x, and its lowest 32 atoms are held. The added element's arrangement is a chosen model, p(2×2), and wasn't compared with others, such as mixed, clustered or misfitted ones. The clean slab was relaxed in each semilocal method, also from one random shake, which found nothing lower by over 0.02 eV. No other reconstruction was tried, whatever the real face does.", "method": {"r²SCAN+rVV10": "Plane-wave PAW in the DFT code, with a cutoff of 570 eV (the middle of a smooth one), 3 × 3 k-points centred on Γ, Gaussian smearing of 0.15 eV extrapolated to zero, and a dipole correction. Sites and saddles were run without spin, unless a test of each found a lower magnetic state. Each site and saddle is converged to 0.03 eV/Å on DFT's own forces, and each saddle's DFT curvature along its path is negative or nearly zero, unless a doubt says otherwise. Forces had an SCF tolerance of 1e-6 eV an atom, which is looser than the default. Each energy had the default, and the program's search for lower electronic states.", "PBEsol": "Converged in the same way at its own lattice constant (-0.2%), with a cutoff of 420 eV. Its points began at r²SCAN+rVV10's, and it had no search of its own for other sites or paths.", "RPBE": "Converged in the same way at its own lattice constant (+1.1%), with a cutoff of 420 eV. Its points began at r²SCAN+rVV10's, and it had no search of its own for other sites or paths.", "search": "The learned potential PET-MAD-S v1.6.0 and then PET-OMat-S v1.0.0, corrected to this case's 27 r²SCAN+rVV10 points, proposed the structures. From 14 unlike places it found 2 sites and traced 5 paths between sites, and 2 exchanges with one surface atom, of which DFT followed the lowest if it came within about 0.6 eV of the hops. Every energy here is DFT's, but which sites a saddle joins, and the stability of each point in other directions, rest on that corrected potential.", "left_out": "The energies have no zero-point or thermal part, and no spin–orbit coupling. The cell is neutral, and the surface has no defects but those named."}, "known_errors": ["No measurement on a strained, capped, alloyed or partly covered metal was compared. Against 87 measured barriers on flat faces, mostly of metals, r²SCAN+rVV10's median error is 26% (0.08 eV), more often too high than too low, which misses our mark of 20%. Between cases that share an adatom or a substrate and differ by over 0.1 eV, it has the right order in 169 of 186 pairs, with a mean error of 47% of the mean difference. The measurements have errors too, and those of different laboratories sometimes differ severalfold. On the 67 that all three have, the median errors are 25% in r²SCAN+rVV10, 26% in PBEsol and 19% in RPBE.", "Against 26 measured adsorption energies of metal atoms, nearly all on metals, r²SCAN+rVV10's median error is 26% (0.53 eV; always guessing the measured median gives 15%), and it binds too strongly in 21. That misses our mark of 10%.", "A harder search from other starts, begun on another potential, was made for 24 random cases of this sort. It changed none of 31 barriers by over 0.03 eV, and 2 more had a value in only one of the searches. Rearranged structures are only met by chance, and it met one over 0.1 eV below the usual search's lowest in 1 of those cases. In one its lowest site was 1.6 eV (20%) higher.", "In 15 random cases on flat metals, two more layers with a finer k-mesh and more vacuum changed barriers by a mean of 0.01 eV (2% of their mean size) and at most 0.03 eV, and adsorption energies by a mean of 0.04 eV (1% or less of their mean size) and at most 0.14 eV. In 1 case the larger cell gave no barrier. In one more the two cells' lowest sites were unlike structures, 2.8 eV apart.", "In 11 random cases on flat metals, a wider cell changed barriers by a mean of 0.01 eV (3% of their mean size) and at most 0.07 eV, and adsorption energies by a mean of 0.04 eV (1% of their mean size) and at most 0.11 eV. In one more the two cells' lowest sites were unlike structures, 1.1 eV apart."], "meanings": "An adsorption energy is from the clean slab and the free atom, and is negative where the atom binds. A barrier for hopping is the highest saddle on the lowest route that was found from the adatom's lowest site to a copy of it, less that site's energy. A structure counts as rearranged, and not as a site, if an atom of the slab has left its place, or if the adatom lies over 2 Å below where it would touch the slab from above (by covalent radii). In an exchange the adatom takes a surface atom's place, and that atom becomes the adatom. Its barrier also counts from the lowest site.", "energies_eV": {"barrier for hopping, in the easiest direction": {"r²SCAN+rVV10": 1.587, "PBEsol": 1.576, "RPBE": 1.455}, "barrier for exchange with a surface atom": {"r²SCAN+rVV10": 1.988, "PBEsol": 1.862, "RPBE": 1.622}, "adsorption energy": {"r²SCAN+rVV10": -7.064, "PBEsol": -7.867, "RPBE": -6.557}, "energy after an exchange, from the adatom's lowest site": {"r²SCAN+rVV10": -1.067}}, "agreement_between_methods": ["The barrier for hopping spans 0.132 eV among these 3 methods, or 9% of their mean size.", "The adsorption energy spans 1.310 eV among these 3 methods, or 18% of their mean size.", "Of the easiest hop and exchange, the easiest hop is lower in r²SCAN+rVV10, PBEsol and RPBE.", "They agree on the sign of each energy that more than one of them gives."], "rates_per_second": {"about": "At 25, 100, 250 and 400 °C, for crossing one copy of that saddle from the site that its barrier counts from, by transition-state theory with no tunnelling or recrossing. Every method takes r²SCAN+rVV10's prefactors, which treat the adatom alone, on a held slab, as a quantum harmonic oscillator. The prefactors haven't been checked against measurements, and an error of 0.1 eV in a barrier changes a rate 49-fold at 25 °C and 5.6-fold at 400 °C.", "hopping, in the easiest direction": {"prefactor": "2.7e12, 2.7e12, 2.7e12, 2.7e12 (from vibrations of 2.6, 3.9 and 5.3 THz at the site, and 3.4 and 5.8 THz across the saddle)", "r²SCAN+rVV10": "4.0e-15, 9.9e-10, 1.4e-3, 3.5e0", "PBEsol": "6.1e-15, 1.4e-9, 1.8e-3, 4.2e0", "RPBE": "6.8e-13, 6.0e-8, 2.6e-2, 3.4e1", "fastest_over_slowest": "1.7e2, 61, 19, 9.7"}, "exchange with a surface atom": {"prefactor": "2.7e12, 2.7e12, 2.7e12, 2.7e12 (assumed to be that for hopping in the easiest direction, so these rates may be tenfold off or more)", "r²SCAN+rVV10": "6.7e-22, 3.8e-15, 1.9e-7, 3.5e-3", "PBEsol": "9.0e-20, 1.9e-13, 3.1e-6, 3.1e-2", "RPBE": "1.0e-15, 3.3e-10, 6.3e-4, 1.9e0", "fastest_over_slowest": "1.5e6, 8.8e4, 3.4e3, 5.5e2"}}, "routes_in_r²SCAN+rVV10": {"barrier for hopping, in the easiest direction": "Routes of this height span the whole plane. On the corrected potential one of them has 2 moves, of 3.2 and 2.3 Å, and advances by (1.8, -5.2) Å.", "barrier for exchange with a surface atom": "On the corrected potential the Ir atom that is pushed out ends 3.1 Å from where the adatom was."}, "sites_and_saddles_in_r²SCAN+rVV10": {"lowest site": {"place": "a long bridge (the lattice's own site)", "nearest_neighbours_A": "1 Ir at 2.42, 1 W at 2.48, 2 W at 2.64", "height_over_the_clean_slab's_outermost_atom_A": 1.57, "most_displaced_atom_of_the_slab": "Ir, by 0.35 Å", "adatom's_Bader_charge_e": 0.06, "adatom's_Hirshfeld_moment_muB": 0.0, "change_in_the_work_function_eV": -0.45, "atoms_around_the_adatom_A": "W 0.00 0.00 0.00; Ir -1.06 -1.49 -1.58; W 1.09 1.54 -1.60; W 1.85 -1.11 -1.52; W -1.66 1.37 -1.52; W 0.05 0.07 -3.72; W 0.05 -3.84 -1.57; W -3.64 -1.23 -1.57"}, "saddle of the hop": {"energy_over_the_lowest_site_eV": 1.587, "place": "a short bridge", "nearest_neighbours_A": "1 W at 2.35, 1 W at 2.40", "height_over_the_clean_slab's_outermost_atom_A": 1.83, "most_displaced_atom_of_the_slab": "W, by 0.19 Å", "adatom's_Bader_charge_e": -0.05, "adatom's_Hirshfeld_moment_muB": 0.0, "change_in_the_work_function_eV": -0.45, "adatom's_rough_share_of_the_motion_along_the_path": 0.87, "atoms_around_the_adatom_A": "W 0.00 0.00 0.00; W 0.58 -1.36 -1.83; W -0.41 1.41 -1.90; W 2.26 1.20 -1.70; Ir -2.21 -1.22 -1.87; W -3.12 1.33 -1.79; Ir 3.37 -1.31 -1.95"}, "saddle of the exchange": {"energy_over_the_lowest_site_eV": 1.988, "nearest_neighbours_A": "1 W at 2.48, 1 Ir at 2.48, 1 W at 2.57, 1 W at 2.59", "height_over_the_clean_slab's_outermost_atom_A": 1.34, "most_displaced_atom_of_the_slab": "Ir, by 1.84 Å, with its neighbours 1 W at 2.48, 1 W at 2.52, 2 W at 2.53 Å", "adatom's_Bader_charge_e": 0.05, "adatom's_Hirshfeld_moment_muB": 0.0, "change_in_the_work_function_eV": -0.1, "adatom's_rough_share_of_the_motion_along_the_path": 0.34, "atoms_around_the_adatom_A": "W 0.00 0.00 0.00; W -1.15 -1.66 -1.43; Ir 1.47 2.01 -0.06; W -1.94 1.04 -1.33; W 1.65 -1.49 -1.33; W -0.14 -0.23 -3.50; W -0.11 3.49 -1.36; W 3.39 1.04 -1.36"}, "end of the exchange": {"energy_over_the_lowest_site_eV": -1.067, "nearest_neighbours_A": "1 Ir at 2.46, 3 W at 2.68, 2 W at 2.75, 1 W at 2.78, 1 W at 3.09, 2 W at 3.12", "height_over_the_clean_slab's_outermost_atom_A": 0.03, "most_displaced_atom_of_the_slab": "Ir, by 2.47 Å, with its neighbours 1 W at 2.45, 1 W at 2.46, 2 W at 2.73 Å", "place": "in the place of the atom that it pushed out", "adatom's_Bader_charge_e": 0.16, "adatom's_Hirshfeld_moment_muB": 0.0, "change_in_the_work_function_eV": -0.2, "atoms_around_the_adatom_A": "W 0.00 0.00 0.00; Ir 1.02 1.44 1.71; W 0.95 -2.50 -0.05; W -2.68 0.06 -0.05; W -0.85 -1.20 -2.24; W 2.75 0.16 0.03; W -0.77 2.64 0.03; W 0.99 1.40 -2.18; W -1.78 -2.52 -0.08; W -1.73 1.38 -2.20; W 1.88 -1.17 -2.20; W 2.01 2.85 -0.04"}, "other site 1": {"energy_over_the_lowest_site_eV": 0.33, "place": "0.3 Å from a threefold site", "nearest_neighbours_A": "2 W at 2.42, 1 Ir at 2.56", "height_over_the_clean_slab's_outermost_atom_A": 1.77, "most_displaced_atom_of_the_slab": "Ir, by 0.21 Å", "adatom's_Bader_charge_e": 0.07, "adatom's_Hirshfeld_moment_muB": 0.0, "change_in_the_work_function_eV": -0.49, "atoms_around_the_adatom_A": "W 0.00 0.00 0.00; W -1.32 -1.01 -1.76; W 0.51 1.58 -1.76; Ir 1.54 -1.09 -1.73; W -2.21 1.56 -1.76; W -0.38 0.27 -3.97; W -0.39 -3.62 -1.82; W 3.28 1.58 -1.82"}}, "clean_surface": {"work_function_eV": {"r²SCAN+rVV10": 4.91, "PBEsol": 4.87, "RPBE": 4.62}, "top_layer's_d_band_centre_from_the_Fermi_level_eV": {"r²SCAN+rVV10": {"Ir": -2.32, "W": -0.14}}}, "free_atom": {"moment_muB": {"r²SCAN+rVV10": 6.0, "PBEsol": 6.0, "RPBE": 6.0}, "note": "Each is that method's lowest state, while the real atom has 4 unpaired electrons (by ASE's table)."}, "run_times": ["r²SCAN+rVV10 relaxation of a bulk metal in the DFT code (1 atoms): 9 s on 8 vCPUs (AMD EPYC).", "r²SCAN+rVV10 relaxation of a clean slab (64 atoms): 623 s on 16 vCPUs (AMD EPYC).", "search for sites and paths on the learned potential PET-MAD-S v1.6.0 (65 atoms): 207 s on 8 vCPUs (AMD EPYC).", "r²SCAN+rVV10 single points that steer the search in the DFT code, 6 runs (65 atoms): 125 to 506 s each on 16 vCPUs (AMD EPYC, AMD EPYC 9755, Intel Xeon, Intel Xeon 6975P-C).", "search for sites and paths on the learned potential PET-OMat-S v1.0.0, corrected to the DFT points so far, 3 runs (65 atoms): 160 to 196 s each on 8 vCPUs (AMD EPYC, Intel Xeon).", "r²SCAN+rVV10 points that settle a minimum, and its search for lower states, in the DFT code, 3 runs (65 atoms): 694 to 843 s each on 16 vCPUs (AMD EPYC).", "r²SCAN+rVV10 points that settle a saddle, and its search for lower states, in the DFT code, 2 runs (65 atoms): 792 to 950 s each on 16 vCPUs (AMD EPYC).", "r²SCAN+rVV10 single point of a clean slab, with the search for lower states, in the DFT code (64 atoms): 1,872 s on 16 vCPUs (Intel Xeon).", "r²SCAN+rVV10 states of a free atom in the DFT code (1 atoms): 43 s on 8 vCPUs (AMD EPYC).", "r²SCAN+rVV10 single points for the adatom's vibrations in the DFT code, 2 runs (65 atoms): 546 to 570 s each on 16 vCPUs (AMD EPYC 9755).", "PBEsol relaxation of a bulk metal in the DFT code (1 atoms): 8 s on 8 vCPUs (AMD EPYC).", "PBEsol relaxation of a clean slab, 2 runs (64 atoms): 54 to 545 s each on 16 vCPUs (Intel Xeon).", "PBEsol single point of a clean slab, with the search for lower states, in the DFT code (64 atoms): 265 s on 16 vCPUs (AMD EPYC).", "PBEsol states of a free atom in the DFT code (1 atoms): 13 s on 8 vCPUs (AMD EPYC).", "PBEsol points that settle a minimum, and its search for lower states, in the DFT code (65 atoms): 212 s on 16 vCPUs (AMD EPYC).", "PBEsol points that settle a saddle, and its search for lower states, in the DFT code, 2 runs (65 atoms): 242 to 289 s each on 16 vCPUs (AMD EPYC).", "RPBE relaxation of a bulk metal in the DFT code (1 atoms): 7 s on 8 vCPUs (AMD EPYC).", "RPBE relaxation of a clean slab, 2 runs (64 atoms): 103 to 473 s each on 16 vCPUs (Intel Xeon, Intel Xeon 6975P-C).", "RPBE single point of a clean slab, with the search for lower states, in the DFT code (64 atoms): 410 s on 16 vCPUs (Intel Xeon).", "RPBE states of a free atom in the DFT code (1 atoms): 13 s on 8 vCPUs (AMD EPYC).", "RPBE points that settle a minimum, and its search for lower states, in the DFT code (65 atoms): 265 s on 16 vCPUs (AMD EPYC).", "RPBE points that settle a saddle, and its search for lower states, in the DFT code, 2 runs (65 atoms): 290 to 303 s each on 16 vCPUs (AMD EPYC)."]}